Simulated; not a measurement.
{"material": "amorphous Ta₀.₆Si₀.₄O₂.₃ on GaN", "family": "amorphous insulators on GaN and silicon carbide", "design": {"channel": "GaN", "host": "Ta", "guest": "Si", "share": 0.4, "nitrogen": 0}, "what": "one periodic stack of amorphous Ta₀.₆Si₀.₄O₂.₃ and GaN(0001), with two interfaces", "formula": "Ga120Ta20H18N120O85Si13", "method": "Quenched from the melt with the learned potential PET-MAD, and partly relaxed in r²SCAN with the channel's inner planes held. The barriers use this stack's line-up, HSE06 edges for the channel, and dielectric-dependent PBE0 edges for the vibrating glass. The channel is two mirrored halves, whose backs are capped with hydrogen and face each other across a gap.", "check_against_measurements": {"summary": "Barriers for holes were compared with 18 photoemission values from three groups, mostly of simple oxides on GaN. A change of insulator within one group's values was 0.63 eV off, against 1.03 eV for predicting no change, but among the metal oxides alone it was hardly better than predicting no change. Barriers for electrons failed the same check (1.6 eV off, no better than no change), and oxynitrides, the interface's own dipole and the other properties are unchecked.", "properties": {"barrier for holes": {"bar": "missed, with an error in a change of 0.63 eV, where 0.5 was allowed and predicting no change gives 1.03", "least_change_taken_as_resolved": "0.65 eV"}}, "failed": {"barrier for electrons": "an error in a change of 1.63 eV, against a bar of 0.50 and 1.60 for predicting no change"}}, "known_limit": "Against 12 measured cases on GaN and SiC, ten of this method's conduction edges were within about 0.8 eV, as often high as low. MgO's was about 3 eV too low, and that of an oxide of Al and Ti 1.5 eV too high. So a change in the barrier for electrons between insulators was no better than predicting none.", "caveats": ["By our own rule, a cell is partly crystallised if its cations' strongest Bragg peak is over half a perfect crystal's. Glassy ones have 0.15 to 0.4 of it, and some lie between.", "The hybrid's gaps of these glasses can miss those of real films by about 2 eV either way. Silica's is 9.9 eV against a measured 8.9 (Afanas'ev and Stesmans, 2000), and MgO's barriers on GaN are 2.3 eV for holes and 0.1 for electrons, against a measured 1.2 and 2.8 (Supardan and colleagues, 2019)."], "against_photoemission": "This very pair wasn't compared. In the check's Ta₂O₅ on GaN, the insulator's conduction edge over the channel's valence edge is 0.78 eV above one group's measured value, and the barrier for holes is 0.44 eV above one group's measured value. This design may miss by another amount.", "quench_ps": 13.8, "partly_crystallised": false, "strongest_bragg_peak_of_the_cations": 0.23, "barriers_ev": {"electrons": 2.424, "holes": 0.805}, "r2scan_gap_at_one_k_point_ev": 2.287, "largest_force_left_ev_angstrom": 0.111, "structure_from_learned_potential": {"lattice_angstrom": [[9.567, 5.524, 0.0], [-9.567, 5.524, 0.0], [0.0, 0.0, 46.751]], "sites_fractional": [["Ga", 0.0084, 0.5046, 0.6025], ["Ga", 0.1591, 0.8376, 0.5991], ["Ga", 0.9972, 0.0045, 0.5987], ["Ga", 0.1768, 0.3377, 0.6017], ["Ga", 0.3316, 0.6729, 0.5938], ["Ga", 0.3285, 0.1664, 0.5993], ["Ga", 0.503, 0.5041, 0.5983], ["Ga", 0.6648, 0.8362, 0.597], ["Ga", 0.501, 0.0075, 0.6014], ["Ga", 0.6609, 0.3321, 0.6019], ["Ga", 0.836, 0.6732, 0.5993], ["Ga", 0.831, 0.172, 0.6014], ["N", 0.1653, 0.6727, 0.5855], ["N", 0.3318, 0.998, 0.5861], ["N", 0.1646, 0.1688, 0.5857], ["N", 0.337, 0.5086, 0.5861], ["N", 0.4978, 0.8407, 0.5858], ["N", 0.4964, 0.3351, 0.5861], ["N", 0.6687, 0.668, 0.5849], ["N", 0.8305, 0.006, 0.5863], ["N", 0.6656, 0.171, 0.586], ["N", 0.8356, 0.5016, 0.59], ["N", 0.9944, 0.8375, 0.5839], ["N", 0.0057, 0.3355, 0.5885], ["Ga", 0.1648, 0.6673, 0.5438], ["Ga", 0.3335, 0.9994, 0.5447], ["Ga", 0.1665, 0.1668, 0.5444], ["Ga", 0.3334, 0.4995, 0.5439], ["Ga", 0.5005, 0.8359, 0.5437], ["Ga", 0.4997, 0.3329, 0.5446], ["Ga", 0.6674, 0.6665, 0.5438], ["Ga", 0.8339, 0.0019, 0.5446], ["Ga", 0.6665, 0.1671, 0.5449], ["Ga", 0.8335, 0.4996, 0.5459], ["Ga", 0.9991, 0.834, 0.5435], ["Ga", 0.0009, 0.3331, 0.5459], ["N", 0.0, 0.5, 0.5309], ["N", 0.1667, 0.8333, 0.5309], ["N", 0.0, 0.0, 0.5309], ["N", 0.1667, 0.3333, 0.5309], ["N", 0.3333, 0.6667, 0.5309], ["N", 0.3333, 0.1667, 0.5309], ["N", 0.5, 0.5, 0.5309], ["N", 0.6667, 0.8333, 0.5309], ["N", 0.5, 0.0, 0.5309], ["N", 0.6667, 0.3333, 0.5309], ["N", 0.8333, 0.6667, 0.5309], ["N", 0.8333, 0.1667, 0.5309], ["Ga", 0.0, 0.5, 0.489], ["Ga", 0.1667, 0.8333, 0.489], ["Ga", 0.0, 0.0, 0.489], ["Ga", 0.1667, 0.3333, 0.489], ["Ga", 0.3333, 0.6667, 0.489], ["Ga", 0.3333, 0.1667, 0.489], ["Ga", 0.5, 0.5, 0.489], ["Ga", 0.6667, 0.8333, 0.489], ["Ga", 0.5, 0.0, 0.489], ["Ga", 0.6667, 0.3333, 0.489], ["Ga", 0.8333, 0.6667, 0.489], ["Ga", 0.8333, 0.1667, 0.489], ["N", 0.1667, 0.6667, 0.4754], ["N", 0.3333, 1.0, 0.4754], ["N", 0.1667, 0.1667, 0.4754], ["N", 0.3333, 0.5, 0.4754], ["N", 0.5, 0.8333, 0.4754], ["N", 0.5, 0.3333, 0.4754], ["N", 0.6667, 0.6667, 0.4754], ["N", 0.8333, 1.0, 0.4754], ["N", 0.6667, 0.1667, 0.4754], ["N", 0.8333, 0.5, 0.4754], ["N", 0.0, 0.8333, 0.4754], ["N", 1.0, 0.3333, 0.4754], ["Ga", 0.1667, 0.6667, 0.4335], ["Ga", 0.3333, 1.0, 0.4335], ["Ga", 0.1667, 0.1667, 0.4335], ["Ga", 0.3333, 0.5, 0.4335], ["Ga", 0.5, 0.8333, 0.4335], ["Ga", 0.5, 0.3333, 0.4335], ["Ga", 0.6667, 0.6667, 0.4335], ["Ga", 0.8333, 1.0, 0.4335], ["Ga", 0.6667, 0.1667, 0.4335], ["Ga", 0.8333, 0.5, 0.4335], ["Ga", 0.0, 0.8333, 0.4335], ["Ga", 1.0, 0.3333, 0.4335], ["N", 0.0, 0.5, 0.4198], ["N", 0.1667, 0.8333, 0.4198], ["N", 0.0, 0.0, 0.4198], ["N", 0.1667, 0.3333, 0.4198], ["N", 0.3333, 0.6667, 0.4198], ["N", 0.3333, 0.1667, 0.4198], ["N", 0.5, 0.5, 0.4198], ["N", 0.6667, 0.8333, 0.4198], ["N", 0.5, 0.0, 0.4198], ["N", 0.6667, 0.3333, 0.4198], ["N", 0.8333, 0.6667, 0.4198], ["N", 0.8333, 0.1667, 0.4198], ["Ga", 0.0, 0.5, 0.3779], ["Ga", 0.1667, 0.8333, 0.3779], ["Ga", 0.0, 0.0, 0.3779], ["Ga", 0.1667, 0.3333, 0.3779], ["Ga", 0.3333, 0.6667, 0.3779], ["Ga", 0.3333, 0.1667, 0.3779], ["Ga", 0.5, 0.5, 0.3779], ["Ga", 0.6667, 0.8333, 0.3779], ["Ga", 0.5, 0.0, 0.3779], ["Ga", 0.6667, 0.3333, 0.3779], ["Ga", 0.8333, 0.6667, 0.3779], ["Ga", 0.8333, 0.1667, 0.3779], ["N", 0.1667, 0.6667, 0.3642], ["N", 0.3333, 1.0, 0.3642], ["N", 0.1667, 0.1667, 0.3642], ["N", 0.3333, 0.5, 0.3642], ["N", 0.5, 0.8333, 0.3642], ["N", 0.5, 0.3333, 0.3642], ["N", 0.6667, 0.6667, 0.3642], ["N", 0.8333, 1.0, 0.3642], ["N", 0.6667, 0.1667, 0.3642], ["N", 0.8333, 0.5, 0.3642], ["N", 0.0, 0.8333, 0.3642], ["N", 1.0, 0.3333, 0.3642], ["H", 0.3333, 1.0, 0.3424], ["H", 0.1667, 0.1667, 0.3424], ["H", 0.3333, 0.5, 0.3424], ["H", 0.5, 0.8333, 0.3424], ["H", 0.6667, 0.6667, 0.3424], ["H", 0.6667, 0.1667, 0.3424], ["H", 0.8333, 0.5, 0.3424], ["H", 0.0, 0.8333, 0.3424], ["H", 1.0, 0.3333, 0.3424], ["Ga", 0.0004, 0.5004, 0.9999], ["Ga", 0.167, 0.8346, 0.0001], ["Ga", 0.9981, 0.0015, 0.0056], ["Ga", 0.1702, 0.3388, 0.9999], ["Ga", 0.3366, 0.6671, 0.0006], ["Ga", 0.3284, 0.1657, 0.9975], ["Ga", 0.5033, 0.5026, 0.0021], ["Ga", 0.6651, 0.8309, 0.0004], ["Ga", 0.4992, 1.0, 0.0002], ["Ga", 0.6678, 0.338, 0.9991], ["Ga", 0.8372, 0.6684, 0.0044], ["Ga", 0.8285, 0.1708, 0.9978], ["N", 0.1677, 0.6675, 0.0131], ["N", 0.3322, 0.0022, 0.0128], ["N", 0.1649, 0.1681, 0.0138], ["N", 0.3362, 0.5007, 0.015], ["N", 0.5016, 0.8351, 0.0143], ["N", 0.4971, 0.3298, 0.0128], ["N", 0.6702, 0.669, 0.0157], ["N", 0.8317, 0.0046, 0.0127], ["N", 0.6641, 0.1704, 0.0134], ["N", 0.8342, 0.499, 0.0151], ["N", 0.0014, 0.8374, 0.0153], ["N", 0.9997, 0.3317, 0.013], ["Ga", 0.1668, 0.6664, 0.0551], ["Ga", 0.3336, 0.0009, 0.0548], ["Ga", 0.1683, 0.1685, 0.0559], ["Ga", 0.3337, 0.5002, 0.056], ["Ga", 0.4999, 0.8335, 0.0556], ["Ga", 0.4998, 0.3322, 0.0549], ["Ga", 0.6666, 0.6671, 0.0566], ["Ga", 0.8318, 0.0011, 0.0556], ["Ga", 0.6664, 0.1675, 0.0551], ["Ga", 0.8332, 0.4984, 0.0562], ["Ga", 0.0007, 0.8334, 0.057], ["Ga", 0.9998, 0.3326, 0.0549], ["N", 0.0, 0.5, 0.0692], ["N", 0.1667, 0.8333, 0.0692], ["N", 0.0, 0.0, 0.0692], ["N", 0.1667, 0.3333, 0.0692], ["N", 0.3333, 0.6667, 0.0692], ["N", 0.3333, 0.1667, 0.0692], ["N", 0.5, 0.5, 0.0692], ["N", 0.6667, 0.8333, 0.0692], ["N", 0.5, 0.0, 0.0692], ["N", 0.6667, 0.3333, 0.0692], ["N", 0.8333, 0.6667, 0.0692], ["N", 0.8333, 0.1667, 0.0692], ["Ga", 0.0, 0.5, 0.1111], ["Ga", 0.1667, 0.8333, 0.1111], ["Ga", 0.0, 0.0, 0.1111], ["Ga", 0.1667, 0.3333, 0.1111], ["Ga", 0.3333, 0.6667, 0.1111], ["Ga", 0.3333, 0.1667, 0.1111], ["Ga", 0.5, 0.5, 0.1111], ["Ga", 0.6667, 0.8333, 0.1111], ["Ga", 0.5, 0.0, 0.1111], ["Ga", 0.6667, 0.3333, 0.1111], ["Ga", 0.8333, 0.6667, 0.1111], ["Ga", 0.8333, 0.1667, 0.1111], ["N", 0.1667, 0.6667, 0.1248], ["N", 0.3333, 1.0, 0.1248], ["N", 0.1667, 0.1667, 0.1248], ["N", 0.3333, 0.5, 0.1248], ["N", 0.5, 0.8333, 0.1248], ["N", 0.5, 0.3333, 0.1248], ["N", 0.6667, 0.6667, 0.1248], ["N", 0.8333, 1.0, 0.1248], ["N", 0.6667, 0.1667, 0.1248], ["N", 0.8333, 0.5, 0.1248], ["N", 0.0, 0.8333, 0.1248], ["N", 1.0, 0.3333, 0.1248], ["Ga", 0.1667, 0.6667, 0.1667], ["Ga", 0.3333, 1.0, 0.1667], ["Ga", 0.1667, 0.1667, 0.1667], ["Ga", 0.3333, 0.5, 0.1667], ["Ga", 0.5, 0.8333, 0.1667], ["Ga", 0.5, 0.3333, 0.1667], ["Ga", 0.6667, 0.6667, 0.1667], ["Ga", 0.8333, 1.0, 0.1667], ["Ga", 0.6667, 0.1667, 0.1667], ["Ga", 0.8333, 0.5, 0.1667], ["Ga", 0.0, 0.8333, 0.1667], ["Ga", 1.0, 0.3333, 0.1667], ["N", 0.0, 0.5, 0.1804], ["N", 0.1667, 0.8333, 0.1804], ["N", 0.0, 0.0, 0.1804], ["N", 0.1667, 0.3333, 0.1804], ["N", 0.3333, 0.6667, 0.1804], ["N", 0.3333, 0.1667, 0.1804], ["N", 0.5, 0.5, 0.1804], ["N", 0.6667, 0.8333, 0.1804], ["N", 0.5, 0.0, 0.1804], ["N", 0.6667, 0.3333, 0.1804], ["N", 0.8333, 0.6667, 0.1804], ["N", 0.8333, 0.1667, 0.1804], ["Ga", 0.0, 0.5, 0.2222], ["Ga", 0.1667, 0.8333, 0.2222], ["Ga", 0.0, 0.0, 0.2222], ["Ga", 0.1667, 0.3333, 0.2222], ["Ga", 0.3333, 0.6667, 0.2222], ["Ga", 0.3333, 0.1667, 0.2222], ["Ga", 0.5, 0.5, 0.2222], ["Ga", 0.6667, 0.8333, 0.2222], ["Ga", 0.5, 0.0, 0.2222], ["Ga", 0.6667, 0.3333, 0.2222], ["Ga", 0.8333, 0.6667, 0.2222], ["Ga", 0.8333, 0.1667, 0.2222], ["N", 0.1667, 0.6667, 0.2359], ["N", 0.3333, 1.0, 0.2359], ["N", 0.1667, 0.1667, 0.2359], ["N", 0.3333, 0.5, 0.2359], ["N", 0.5, 0.8333, 0.2359], ["N", 0.5, 0.3333, 0.2359], ["N", 0.6667, 0.6667, 0.2359], ["N", 0.8333, 1.0, 0.2359], ["N", 0.6667, 0.1667, 0.2359], ["N", 0.8333, 0.5, 0.2359], ["N", 0.0, 0.8333, 0.2359], ["N", 1.0, 0.3333, 0.2359], ["H", 0.3333, 1.0, 0.2577], ["H", 0.1667, 0.1667, 0.2577], ["H", 0.3333, 0.5, 0.2577], ["H", 0.5, 0.8333, 0.2577], ["H", 0.6667, 0.6667, 0.2577], ["H", 0.6667, 0.1667, 0.2577], ["H", 0.8333, 0.5, 0.2577], ["H", 0.0, 0.8333, 0.2577], ["H", 1.0, 0.3333, 0.2577], ["Ta", 0.61, 0.0392, 0.9291], ["Ta", 0.1175, 0.793, 0.8144], ["O", 0.371, 0.3812, 0.9225], ["Ta", 0.6271, 0.8576, 0.7095], ["O", 0.3293, 0.0189, 0.6891], ["O", 0.6664, 0.2156, 0.9164], ["O", 0.318, 0.1082, 0.6362], ["O", 0.1296, 0.8305, 0.9626], ["O", 0.1945, 0.742, 0.6766], ["O", 0.7611, 0.8398, 0.7327], ["O", 0.9263, 0.5434, 0.6756], ["O", 0.5117, 0.6646, 0.7318], ["O", 0.9767, 0.4692, 0.9616], ["O", 0.1334, 0.5039, 0.693], ["O", 0.4603, 0.0238, 0.8464], ["O", 0.8164, 0.7162, 0.6411], ["Si", 0.0307, 0.2181, 0.8968], ["O", 0.9934, 0.9871, 0.6376], ["O", 0.2341, 0.9335, 0.7416], ["O", 0.7525, 0.2465, 0.7684], ["Si", 0.4781, 0.9121, 0.8653], ["O", 0.4853, 0.1137, 0.7931], ["O", 0.2341, 0.7298, 0.7977], ["O", 0.5408, 0.704, 0.9147], ["Ta", 0.3849, 0.5595, 0.932], ["O", 0.1943, 0.2344, 0.822], ["O", 0.0286, 0.6776, 0.7231], ["O", 0.2763, 0.1811, 0.8769], ["O", 0.3166, 0.464, 0.7802], ["O", 0.6844, 0.8208, 0.9626], ["Ta", 0.2536, 0.5539, 0.8632], ["O", 0.6603, 0.7209, 0.6847], ["Ta", 0.0197, 0.1967, 0.8362], ["O", 0.7022, 0.9813, 0.6773], ["O", 0.7098, 0.4378, 0.7985], ["Si", 0.6593, 0.6958, 0.6517], ["O", 0.8216, 0.5933, 0.8545], ["O", 0.9441, 0.294, 0.8217], ["O", 0.1068, 0.1716, 0.92], ["O", 0.2214, 0.9771, 0.7993], ["O", 0.9564, 0.5833, 0.8096], ["Si", 0.9848, 0.8489, 0.6502], ["O", 0.6273, 0.9241, 0.8562], ["O", 0.692, 0.3899, 0.9586], ["O", 0.7181, 0.6191, 0.9207], ["O", 0.2847, 0.1601, 0.9595], ["O", 0.1271, 0.3242, 0.8704], ["O", 0.7837, 0.1775, 0.9598], ["Si", 0.2444, 0.2562, 0.9405], ["O", 0.2074, 0.5102, 0.825], ["O", 0.8548, 0.6529, 0.9643], ["O", 0.0716, 0.5436, 0.8696], ["O", 0.4993, 0.1702, 0.7389], ["O", 0.4863, 0.2735, 0.835], ["O", 0.022, 0.7463, 0.9123], ["Ta", 0.9677, 0.6275, 0.8793], ["O", 0.8609, 0.4792, 0.9064], ["O", 0.277, 0.3426, 0.634], ["Ta", 0.3139, 0.5825, 0.7109], ["Ta", 0.8379, 0.367, 0.7991], ["Ta", 0.7926, 0.625, 0.813], ["O", 0.8169, 0.833, 0.885], ["O", 0.0966, 0.528, 0.637], ["Ta", 0.6699, 0.6396, 0.74], ["O", 0.9283, 0.0998, 0.8732], ["O", 0.6315, 0.1709, 0.6855], ["O", 0.8055, 0.1837, 0.6397], ["O", 0.5452, 0.5304, 0.6396], ["O", 0.391, 0.4891, 0.8613], ["O", 0.6588, 0.0244, 0.7308], ["O", 0.6961, 0.7188, 0.8318], ["O", 0.3772, 0.5351, 0.6756], ["O", 0.5538, 0.5264, 0.9639], ["O", 0.7301, 0.6653, 0.7775], ["Ta", 0.3444, 0.3037, 0.8497], ["O", 0.2554, 0.5496, 0.9064], ["Si", 0.6931, 0.535, 0.9496], ["O", 0.2941, 0.2221, 0.7635], ["O", 0.0177, 0.4352, 0.7763], ["Si", 0.8883, 0.5452, 0.7095], ["Si", 0.5357, 0.162, 0.8258], ["O", 0.2829, 0.4061, 0.7264], ["Ta", 0.8519, 0.3511, 0.9339], ["O", 0.9541, 0.8033, 0.8072], ["Si", 0.6739, 0.0902, 0.66], ["Ta", 0.2035, 0.5533, 0.7832], ["Ta", 0.4557, 0.1708, 0.6635], ["Si", 0.9942, 0.785, 0.9437], ["O", 0.3624, 0.7504, 0.8596], ["O", 0.6219, 0.7958, 0.6342], ["O", 0.0239, 0.8682, 0.6841], ["Ta", 0.338, 0.0809, 0.7672], ["O", 0.9324, 0.8894, 0.9417], ["O", 0.3587, 0.6505, 0.9629], ["O", 0.0732, 0.7891, 0.6341], ["O", 0.8244, 0.3852, 0.7207], ["O", 0.4977, 0.9869, 0.9615], ["O", 0.5204, 0.4511, 0.75], ["Si", 0.3559, 0.3884, 0.7548], ["Ta", 0.7416, 0.8153, 0.9249], ["O", 0.4239, 0.3167, 0.6771], ["O", 0.959, 0.2937, 0.9129], ["Ta", 0.7706, 0.8847, 0.8513], ["O", 0.1099, 0.7897, 0.8538], ["O", 0.8993, 0.0119, 0.8234], ["Ta", 0.6742, 0.2007, 0.7303], ["O", 0.7032, 0.2356, 0.8273], ["O", 0.4326, 0.7819, 0.7009], ["O", 0.6035, 0.2987, 0.6389], ["O", 0.5239, 0.024, 0.6416], ["O", 0.4805, 0.9438, 0.8991], ["Si", 0.085, 0.5759, 0.6688], ["O", 0.2553, 0.6289, 0.7461], ["Ta", 0.1684, 0.8539, 0.7032], ["O", 0.7636, 0.5788, 0.7151], ["O", 0.2109, 0.357, 0.9616], ["O", 0.7407, 0.9863, 0.9174], ["Si", 0.3924, 0.4214, 0.6583]]}, "structure_after_r2scan": {"lattice_angstrom": [[9.567, 5.524, 0.0], [-9.567, 5.524, 0.0], [0.0, 0.0, 46.751]], "sites_fractional": [["Ga", 0.0099, 0.5028, 0.6024], ["Ga", 0.1614, 0.8363, 0.5989], ["Ga", 0.9986, 0.0025, 0.5992], ["Ga", 0.1784, 0.3365, 0.6019], ["Ga", 0.333, 0.6716, 0.5943], ["Ga", 0.3301, 0.1657, 0.5998], ["Ga", 0.5037, 0.5019, 0.5986], ["Ga", 0.6659, 0.8338, 0.5971], ["Ga", 0.5024, 0.0059, 0.6015], ["Ga", 0.662, 0.3302, 0.6021], ["Ga", 0.8378, 0.6718, 0.5992], ["Ga", 0.8317, 0.1695, 0.6017], ["N", 0.1665, 0.6709, 0.5855], ["N", 0.3336, 0.9974, 0.5861], ["N", 0.1657, 0.1672, 0.5859], ["N", 0.3383, 0.5073, 0.5861], ["N", 0.4995, 0.839, 0.5858], ["N", 0.4979, 0.3338, 0.5862], ["N", 0.6698, 0.6658, 0.5849], ["N", 0.8319, 0.0037, 0.5865], ["N", 0.6671, 0.1696, 0.5861], ["N", 0.8369, 0.5002, 0.5899], ["N", 0.9962, 0.8364, 0.5839], ["N", 0.0062, 0.3332, 0.5885], ["Ga", 0.1652, 0.6673, 0.5439], ["Ga", 0.3338, 0.9994, 0.5448], ["Ga", 0.1666, 0.1665, 0.5447], ["Ga", 0.3336, 0.4995, 0.544], ["Ga", 0.5005, 0.8359, 0.5439], ["Ga", 0.4998, 0.3326, 0.5448], ["Ga", 0.6675, 0.6662, 0.5439], ["Ga", 0.8342, 0.0017, 0.5448], ["Ga", 0.6667, 0.167, 0.545], ["Ga", 0.8335, 0.4994, 0.546], ["Ga", 0.9992, 0.8339, 0.5436], ["Ga", 0.0008, 0.3326, 0.546], ["N", 0.0, 0.5, 0.5309], ["N", 0.1667, 0.8333, 0.5309], ["N", 0.0, 0.0, 0.5309], ["N", 0.1667, 0.3333, 0.5309], ["N", 0.3333, 0.6667, 0.5309], ["N", 0.3333, 0.1667, 0.5309], ["N", 0.5, 0.5, 0.5309], ["N", 0.6667, 0.8333, 0.5309], ["N", 0.5, 0.0, 0.5309], ["N", 0.6667, 0.3333, 0.5309], ["N", 0.8333, 0.6667, 0.5309], ["N", 0.8333, 0.1667, 0.5309], ["Ga", 0.0, 0.5, 0.489], ["Ga", 0.1667, 0.8333, 0.489], ["Ga", 0.0, 0.0, 0.489], ["Ga", 0.1667, 0.3333, 0.489], ["Ga", 0.3333, 0.6667, 0.489], ["Ga", 0.3333, 0.1667, 0.489], ["Ga", 0.5, 0.5, 0.489], ["Ga", 0.6667, 0.8333, 0.489], ["Ga", 0.5, 0.0, 0.489], ["Ga", 0.6667, 0.3333, 0.489], ["Ga", 0.8333, 0.6667, 0.489], ["Ga", 0.8333, 0.1667, 0.489], ["N", 0.1667, 0.6667, 0.4754], ["N", 0.3333, 1.0, 0.4754], ["N", 0.1667, 0.1667, 0.4754], ["N", 0.3333, 0.5, 0.4754], ["N", 0.5, 0.8333, 0.4754], ["N", 0.5, 0.3333, 0.4754], ["N", 0.6667, 0.6667, 0.4754], ["N", 0.8333, 1.0, 0.4754], ["N", 0.6667, 0.1667, 0.4754], ["N", 0.8333, 0.5, 0.4754], ["N", 0.0, 0.8333, 0.4754], ["N", 1.0, 0.3333, 0.4754], ["Ga", 0.1667, 0.6667, 0.4335], ["Ga", 0.3333, 1.0, 0.4335], ["Ga", 0.1667, 0.1667, 0.4335], ["Ga", 0.3333, 0.5, 0.4335], ["Ga", 0.5, 0.8333, 0.4335], ["Ga", 0.5, 0.3333, 0.4335], ["Ga", 0.6667, 0.6667, 0.4335], ["Ga", 0.8333, 1.0, 0.4335], ["Ga", 0.6667, 0.1667, 0.4335], ["Ga", 0.8333, 0.5, 0.4335], ["Ga", 0.0, 0.8333, 0.4335], ["Ga", 1.0, 0.3333, 0.4335], ["N", 0.0, 0.5, 0.4198], ["N", 0.1667, 0.8333, 0.4198], ["N", 0.0, 0.0, 0.4198], ["N", 0.1667, 0.3333, 0.4198], ["N", 0.3333, 0.6667, 0.4198], ["N", 0.3333, 0.1667, 0.4198], ["N", 0.5, 0.5, 0.4198], ["N", 0.6667, 0.8333, 0.4198], ["N", 0.5, 0.0, 0.4198], ["N", 0.6667, 0.3333, 0.4198], ["N", 0.8333, 0.6667, 0.4198], ["N", 0.8333, 0.1667, 0.4198], ["Ga", 0.0, 0.5, 0.3779], ["Ga", 0.1667, 0.8333, 0.3779], ["Ga", 0.0, 0.0, 0.3779], ["Ga", 0.1667, 0.3333, 0.3779], ["Ga", 0.3333, 0.6667, 0.3779], ["Ga", 0.3333, 0.1667, 0.3779], ["Ga", 0.5, 0.5, 0.3779], ["Ga", 0.6667, 0.8333, 0.3779], ["Ga", 0.5, 0.0, 0.3779], ["Ga", 0.6667, 0.3333, 0.3779], ["Ga", 0.8333, 0.6667, 0.3779], ["Ga", 0.8333, 0.1667, 0.3779], ["N", 0.1667, 0.6667, 0.3642], ["N", 0.3333, 1.0, 0.3642], ["N", 0.1667, 0.1667, 0.3642], ["N", 0.3333, 0.5, 0.3642], ["N", 0.5, 0.8333, 0.3642], ["N", 0.5, 0.3333, 0.3642], ["N", 0.6667, 0.6667, 0.3642], ["N", 0.8333, 1.0, 0.3642], ["N", 0.6667, 0.1667, 0.3642], ["N", 0.8333, 0.5, 0.3642], ["N", 0.0, 0.8333, 0.3642], ["N", 1.0, 0.3333, 0.3642], ["H", 0.3333, 1.0, 0.3424], ["H", 0.1667, 0.1667, 0.3424], ["H", 0.3333, 0.5, 0.3424], ["H", 0.5, 0.8333, 0.3424], ["H", 0.6667, 0.6667, 0.3424], ["H", 0.6667, 0.1667, 0.3424], ["H", 0.8333, 0.5, 0.3424], ["H", 0.0, 0.8333, 0.3424], ["H", 1.0, 0.3333, 0.3424], ["Ga", 0.9996, 0.4977, 0.9996], ["Ga", 0.1669, 0.8327, 0.9999], ["Ga", 0.9979, 0.9994, 0.0051], ["Ga", 0.1709, 0.3367, 0.9999], ["Ga", 0.3364, 0.6654, 0.0004], ["Ga", 0.3287, 0.1633, 0.9979], ["Ga", 0.503, 0.5006, 0.0021], ["Ga", 0.6648, 0.8289, 0.0004], ["Ga", 0.4989, 0.9978, 0.0001], ["Ga", 0.6671, 0.3354, 0.9993], ["Ga", 0.8367, 0.6661, 0.0041], ["Ga", 0.8281, 0.1678, 0.9979], ["N", 0.1672, 0.6652, 0.013], ["N", 0.3319, 0.9999, 0.013], ["N", 0.1649, 0.1661, 0.0139], ["N", 0.3363, 0.4991, 0.0151], ["N", 0.5014, 0.8331, 0.0143], ["N", 0.4971, 0.3281, 0.013], ["N", 0.6702, 0.6671, 0.0156], ["N", 0.8316, 0.0022, 0.0128], ["N", 0.664, 0.1685, 0.0135], ["N", 0.8339, 0.497, 0.015], ["N", 0.0009, 0.8353, 0.0151], ["N", 0.9999, 0.3295, 0.0129], ["Ga", 0.1667, 0.666, 0.055], ["Ga", 0.3335, 0.0006, 0.0548], ["Ga", 0.168, 0.1681, 0.0558], ["Ga", 0.3337, 0.5001, 0.056], ["Ga", 0.4999, 0.8332, 0.0555], ["Ga", 0.4997, 0.332, 0.055], ["Ga", 0.6666, 0.6669, 0.0565], ["Ga", 0.8319, 0.0008, 0.0555], ["Ga", 0.6662, 0.1672, 0.0551], ["Ga", 0.8332, 0.4983, 0.0561], ["Ga", 0.0006, 0.8332, 0.0568], ["Ga", 0.9999, 0.3324, 0.0548], ["N", 0.0, 0.5, 0.0692], ["N", 0.1667, 0.8333, 0.0692], ["N", 0.0, 0.0, 0.0692], ["N", 0.1667, 0.3333, 0.0692], ["N", 0.3333, 0.6667, 0.0692], ["N", 0.3333, 0.1667, 0.0692], ["N", 0.5, 0.5, 0.0692], ["N", 0.6667, 0.8333, 0.0692], ["N", 0.5, 0.0, 0.0692], ["N", 0.6667, 0.3333, 0.0692], ["N", 0.8333, 0.6667, 0.0692], ["N", 0.8333, 0.1667, 0.0692], ["Ga", 0.0, 0.5, 0.1111], ["Ga", 0.1667, 0.8333, 0.1111], ["Ga", 0.0, 0.0, 0.1111], ["Ga", 0.1667, 0.3333, 0.1111], ["Ga", 0.3333, 0.6667, 0.1111], ["Ga", 0.3333, 0.1667, 0.1111], ["Ga", 0.5, 0.5, 0.1111], ["Ga", 0.6667, 0.8333, 0.1111], ["Ga", 0.5, 0.0, 0.1111], ["Ga", 0.6667, 0.3333, 0.1111], ["Ga", 0.8333, 0.6667, 0.1111], ["Ga", 0.8333, 0.1667, 0.1111], ["N", 0.1667, 0.6667, 0.1248], ["N", 0.3333, 1.0, 0.1248], ["N", 0.1667, 0.1667, 0.1248], ["N", 0.3333, 0.5, 0.1248], ["N", 0.5, 0.8333, 0.1248], ["N", 0.5, 0.3333, 0.1248], ["N", 0.6667, 0.6667, 0.1248], ["N", 0.8333, 1.0, 0.1248], ["N", 0.6667, 0.1667, 0.1248], ["N", 0.8333, 0.5, 0.1248], ["N", 0.0, 0.8333, 0.1248], ["N", 1.0, 0.3333, 0.1248], ["Ga", 0.1667, 0.6667, 0.1667], ["Ga", 0.3333, 1.0, 0.1667], ["Ga", 0.1667, 0.1667, 0.1667], ["Ga", 0.3333, 0.5, 0.1667], ["Ga", 0.5, 0.8333, 0.1667], ["Ga", 0.5, 0.3333, 0.1667], ["Ga", 0.6667, 0.6667, 0.1667], ["Ga", 0.8333, 1.0, 0.1667], ["Ga", 0.6667, 0.1667, 0.1667], ["Ga", 0.8333, 0.5, 0.1667], ["Ga", 0.0, 0.8333, 0.1667], ["Ga", 1.0, 0.3333, 0.1667], ["N", 0.0, 0.5, 0.1804], ["N", 0.1667, 0.8333, 0.1804], ["N", 0.0, 0.0, 0.1804], ["N", 0.1667, 0.3333, 0.1804], ["N", 0.3333, 0.6667, 0.1804], ["N", 0.3333, 0.1667, 0.1804], ["N", 0.5, 0.5, 0.1804], ["N", 0.6667, 0.8333, 0.1804], ["N", 0.5, 0.0, 0.1804], ["N", 0.6667, 0.3333, 0.1804], ["N", 0.8333, 0.6667, 0.1804], ["N", 0.8333, 0.1667, 0.1804], ["Ga", 0.0, 0.5, 0.2222], ["Ga", 0.1667, 0.8333, 0.2222], ["Ga", 0.0, 0.0, 0.2222], ["Ga", 0.1667, 0.3333, 0.2222], ["Ga", 0.3333, 0.6667, 0.2222], ["Ga", 0.3333, 0.1667, 0.2222], ["Ga", 0.5, 0.5, 0.2222], ["Ga", 0.6667, 0.8333, 0.2222], ["Ga", 0.5, 0.0, 0.2222], ["Ga", 0.6667, 0.3333, 0.2222], ["Ga", 0.8333, 0.6667, 0.2222], ["Ga", 0.8333, 0.1667, 0.2222], ["N", 0.1667, 0.6667, 0.2359], ["N", 0.3333, 1.0, 0.2359], ["N", 0.1667, 0.1667, 0.2359], ["N", 0.3333, 0.5, 0.2359], ["N", 0.5, 0.8333, 0.2359], ["N", 0.5, 0.3333, 0.2359], ["N", 0.6667, 0.6667, 0.2359], ["N", 0.8333, 1.0, 0.2359], ["N", 0.6667, 0.1667, 0.2359], ["N", 0.8333, 0.5, 0.2359], ["N", 0.0, 0.8333, 0.2359], ["N", 1.0, 0.3333, 0.2359], ["H", 0.3333, 1.0, 0.2577], ["H", 0.1667, 0.1667, 0.2577], ["H", 0.3333, 0.5, 0.2577], ["H", 0.5, 0.8333, 0.2577], ["H", 0.6667, 0.6667, 0.2577], ["H", 0.6667, 0.1667, 0.2577], ["H", 0.8333, 0.5, 0.2577], ["H", 0.0, 0.8333, 0.2577], ["H", 1.0, 0.3333, 0.2577], ["Ta", 0.6052, 0.0284, 0.9293], ["Ta", 0.1187, 0.7776, 0.8151], ["O", 0.3724, 0.3722, 0.9225], ["Ta", 0.626, 0.8445, 0.7102], ["O", 0.3308, 0.0078, 0.688], ["O", 0.6635, 0.2051, 0.9166], ["O", 0.3232, 0.1053, 0.6363], ["O", 0.1279, 0.8243, 0.9626], ["O", 0.1957, 0.7293, 0.676], ["O", 0.758, 0.826, 0.7339], ["O", 0.9267, 0.5299, 0.6755], ["O", 0.512, 0.6493, 0.7312], ["O", 0.9746, 0.4612, 0.9616], ["O", 0.1332, 0.4886, 0.6928], ["O", 0.4562, 0.0057, 0.8457], ["O", 0.8202, 0.713, 0.641], ["Si", 0.0279, 0.2063, 0.8977], ["O", 0.9973, 0.9825, 0.6379], ["O", 0.242, 0.92, 0.7409], ["O", 0.7521, 0.2341, 0.7693], ["Si", 0.476, 0.8974, 0.8654], ["O", 0.4865, 0.1077, 0.7935], ["O", 0.2342, 0.7126, 0.7986], ["O", 0.5377, 0.6939, 0.9145], ["Ta", 0.3833, 0.5492, 0.9327], ["O", 0.198, 0.2164, 0.8247], ["O", 0.0309, 0.6659, 0.7225], ["O", 0.2803, 0.1666, 0.8805], ["O", 0.3147, 0.4446, 0.7806], ["O", 0.6802, 0.815, 0.9626], ["Ta", 0.2538, 0.5384, 0.8641], ["O", 0.6634, 0.7142, 0.6847], ["Ta", 0.0217, 0.1827, 0.8373], ["O", 0.6979, 0.968, 0.6776], ["O", 0.7103, 0.4246, 0.8003], ["Si", 0.6628, 0.6911, 0.6518], ["O", 0.8237, 0.5821, 0.8554], ["O", 0.9443, 0.2786, 0.8226], ["O", 0.1044, 0.1629, 0.9214], ["O", 0.2209, 0.9589, 0.7984], ["O", 0.9575, 0.5702, 0.81], ["Si", 0.9893, 0.8444, 0.6505], ["O", 0.6249, 0.9096, 0.8564], ["O", 0.6902, 0.3818, 0.9588], ["O", 0.7156, 0.6093, 0.9207], ["O", 0.2857, 0.1527, 0.9599], ["O", 0.1288, 0.3104, 0.8716], ["O", 0.7819, 0.1669, 0.9599], ["Si", 0.2462, 0.2485, 0.9406], ["O", 0.208, 0.4922, 0.8258], ["O", 0.8536, 0.6455, 0.9642], ["O", 0.0702, 0.5282, 0.87], ["O", 0.5018, 0.1587, 0.7389], ["O", 0.485, 0.2585, 0.8371], ["O", 0.0208, 0.7379, 0.9124], ["Ta", 0.9712, 0.6174, 0.8797], ["O", 0.8597, 0.4702, 0.907], ["O", 0.2845, 0.3404, 0.6334], ["Ta", 0.3127, 0.5691, 0.7117], ["Ta", 0.8379, 0.3527, 0.8005], ["Ta", 0.7933, 0.6131, 0.814], ["O", 0.815, 0.8207, 0.8855], ["O", 0.0977, 0.5196, 0.6367], ["Ta", 0.6704, 0.6253, 0.7405], ["O", 0.9272, 0.0873, 0.8741], ["O", 0.6333, 0.1624, 0.6856], ["O", 0.8061, 0.1716, 0.64], ["O", 0.5496, 0.5259, 0.6396], ["O", 0.3922, 0.4768, 0.8631], ["O", 0.6615, 0.0141, 0.731], ["O", 0.6948, 0.7056, 0.832], ["O", 0.3804, 0.5293, 0.6758], ["O", 0.5533, 0.5198, 0.964], ["O", 0.7339, 0.6505, 0.7776], ["Ta", 0.3449, 0.2879, 0.8531], ["O", 0.2525, 0.5369, 0.9075], ["Si", 0.6923, 0.5271, 0.9497], ["O", 0.2912, 0.2049, 0.7625], ["O", 0.017, 0.4193, 0.7773], ["Si", 0.8895, 0.5334, 0.7095], ["Si", 0.5348, 0.1491, 0.8266], ["O", 0.2851, 0.3929, 0.7264], ["Ta", 0.8491, 0.3409, 0.934], ["O", 0.9553, 0.7905, 0.8085], ["Si", 0.6739, 0.0799, 0.6605], ["Ta", 0.2026, 0.5351, 0.7844], ["Ta", 0.4597, 0.1651, 0.6639], ["Si", 0.9926, 0.778, 0.9437], ["O", 0.3607, 0.735, 0.8602], ["O", 0.6231, 0.7889, 0.634], ["O", 0.0273, 0.859, 0.6843], ["Ta", 0.3394, 0.0671, 0.7672], ["O", 0.9286, 0.8807, 0.9419], ["O", 0.3596, 0.6456, 0.963], ["O", 0.0771, 0.7857, 0.6339], ["O", 0.8274, 0.3747, 0.7211], ["O", 0.4926, 0.98, 0.9616], ["O", 0.521, 0.4369, 0.7505], ["Si", 0.3555, 0.3723, 0.7549], ["Ta", 0.7371, 0.8054, 0.9248], ["O", 0.4284, 0.3118, 0.6771], ["O", 0.9559, 0.2835, 0.9129], ["Ta", 0.7693, 0.872, 0.8517], ["O", 0.1136, 0.7786, 0.8546], ["O", 0.9009, 0.9985, 0.8243], ["Ta", 0.6773, 0.19, 0.7311], ["O", 0.7021, 0.2203, 0.8284], ["O", 0.4298, 0.7711, 0.7028], ["O", 0.6069, 0.2933, 0.639], ["O", 0.5256, 0.0171, 0.6415], ["O", 0.4776, 0.9332, 0.8991], ["Si", 0.0858, 0.5628, 0.669], ["O", 0.2528, 0.6105, 0.7469], ["Ta", 0.1724, 0.8421, 0.703], ["O", 0.765, 0.5682, 0.7149], ["O", 0.2171, 0.3532, 0.9618], ["O", 0.7371, 0.977, 0.9171], ["Si", 0.3971, 0.4167, 0.6585]]}, "definitions": "The barrier for holes is the channel's valence edge less the insulator's, and that for electrons is the insulator's conduction edge less the channel's. By our own rule, the glass's valence edge passes over one filled level for every 20 anions, which in oxides usually puts it 0.2 to 0.7 eV under the highest, and with nitrogen can put it further. Its conduction edge passes over up to as many empty levels that are spread over fewer than ten atoms.", "run_times": ["r²SCAN and HSE06 on the channel's crystal (4 atoms): 11 s on 16 vCPUs (Intel Xeon).", "melt, quench and vibrations of the glass with PET-MAD, 6 runs (99 atoms): 1,942 to 2,043 s each on 4 vCPUs (AMD EPYC).", "r²SCAN relaxation of the glass in the DFT code, 6 runs (99 atoms): 217 to 488 s each on 16 vCPUs (AMD EPYC, Intel Xeon).", "levels of the glass in the DFT code, once with HSE06 and twice with dielectric-dependent PBE0, 6 runs (99 atoms): 219 to 528 s each on 16 vCPUs (AMD EPYC, Intel Xeon).", "melt and quench of the insulator on the channel with PET-MAD, 10 runs (286 atoms): 1,138 to 2,515 s each on 16 vCPUs (AMD EPYC).", "r²SCAN relaxation of the stack in the DFT code, 10 runs (376 atoms): 406 to 1,459 s each on 16 vCPUs (AMD EPYC, Intel Xeon)."]}